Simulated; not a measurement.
{"formula": "Ba4LaSe5", "space_group": "I4/mmm", "property": "plasma frequency and Fermi velocity", "method": {"name": "r²SCAN+rVV10", "program": "The DFT code and BoltzTraP2 26.3.1", "known_error": "In our tests on 28 metals, its plasma frequencies missed the measured ones by 13% in the median and were mostly too high, most of all in the magnets Fe and FeSn, at 1.7 and 2.6 times the measured."}, "notes": ["BoltzTraP2 interpolated the bands from 157 irreducible k-points. The sums over the Fermi surface are at 300 K, without spin–orbit coupling. The plasma frequency is Drude's, unscreened. All electrons are taken to have one mean free path λ, which isn't calculated. Correlations that make electrons heavier are left out."], "structure": {"cell": {"a": 4.585, "c": 32.455}, "sites": [["Ba", "4e", 0, 0, 0.1989], ["Ba", "4e", 0, 0, 0.4014], ["La", "2a", 0, 0, 0], ["Se", "2b", 0, 0, 0.5], ["Se", "4e", 0, 0, 0.0942], ["Se", "4e", 0, 0, 0.3005]], "relaxed_in": "r²SCAN+rVV10", "starting_structure": "a calculated one from the Alexandria database"}, "values": {"plasma_frequency_eV": 2.08, "rms_fermi_velocity_1e5_m_per_s": 4.84, "resistivity_times_mean_free_path_1e-16_ohm_m2": 57.3, "lowest_plasma_frequency_eV": 1.01, "highest_plasma_frequency_eV": 2.44, "resistivity_times_mean_free_path_along_best_axis_1e-16_ohm_m2": 42.4, "resistivity_times_mean_free_path_along_worst_axis_1e-16_ohm_m2": 192}, "ground_state": {"method": "r²SCAN+rVV10", "program": "dft", "energy_above_hull_meV_per_atom": 41, "magnetic_order": "none"}, "notes_on_the_results": {"notes": ["The plasma frequency is 2.44 eV in the ab plane and 1.01 along c, with a root mean square of 2.08. On their own k-mesh, these sums have 0.24 states per eV and atom at the Fermi level.", "The resistivity times λ is 42.4 × 10⁻¹⁶ Ω m² in the ab plane and 192 along c, with a harmonic mean of 57.3."]}, "run_times": {"this_property": ["r²SCAN+rVV10 single point with band energies, 5 runs (10 atoms, 144 k-points): from 8 s (bands at 30 k-points) to 37 s (bands at 320 k-points) on 16 vCPUs (AMD EPYC), summing to 1.8 min.", "BoltzTraP2, band interpolation and Boltzmann transport, 3 runs (10 atoms): from 2 s (4 bands, 30 irreducible k-points) to 2 s (4 bands, 157 irreducible k-points) on 4 vCPUs (AMD EPYC), summing to 6 s.", "Together these used 29 vCPU-minutes."]}}